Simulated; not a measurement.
{"step": "CCCHO* → CCCO* + H*", "face": "Rh(100)", "about": "Part of a network of reactions for the thermal atomic layer deposition of Rh on itself. The slab was cut from the crystal at rev-vdW-DF2's lattice (a = 3.811 Å), and is 7.6 Å thick, with its lowest 60% of atoms held. In rev-vdW-DF2 its surface energy is 14% above that of the lowest face that was tried, (111). In rev-vdW-DF2's tests of this slab with Cl, CO and an adatom, a finer k-mesh than the energies' moved an energy of adsorption by up to 0.01 eV (0.6%), a wider cell (where the site was the same) by 0.007 eV (0.4%), and more held layers by 0.02 eV (1.1%), where the percentages are of those energies' mean size.", "method": "Plane-wave PAW DFT in our DFT code. rev-vdW-DF2 made the structures and vibrations, from starts that learned potentials proposed, and r²SCAN+rVV10, optB88-vdW and RPBE are single points on those structures. optB88-vdW is close kin to rev-vdW-DF2, so their agreement shows little, and RPBE has no dispersion, so it binds large fragments too weakly. A star marks what is adsorbed. Each fragment is alone in its cell on a clean face, where a film that grows is crowded and rough. Energies are electronic, with no zero-point energy unless they say so. The slab is Rh80, with its lowest 48 atoms held, in a cell of 1.16 nm² by 25 Å, with a dipole correction. Its k-mesh is 2×2 shifted for structures and 3×3 for energies, which are extrapolated from a Gaussian smearing of 0.2 eV. Each energy had a search for lower electronic states. rev-vdW-DF2's also tested for a magnet, and the other methods have spin only where it found one. Wavenumbers are with the slab held still, so by the reduced mass the stretch of a bond to one of its atoms is too low, by up to about half where that atom is much the lighter. Reactants and products are each at their lowest found, and apart, from runs that aren't among those timed here. Atoms count as bonded within 1.22 times the sum of their covalent radii plus 0.1 Å, and hollows of different stacking aren't told apart.", "search": "The learned potential PET-MAD began 18 scans and 40 guesses with the bonds half made, and refined the lowest, which it also tried at 24 other places. Another learned potential climbed from 32 copies of the lowest tops. DFT tried 4 of the lowest paths, and a lower one may exist. Moves between sites and conformers are taken to be faster than the step. One calculator jumped between all these structures, which is the likely cause of any warning on its trajectory's energy.", "known_errors": ["Against 15 barriers of small molecules on Ru, Rh, Ir and NiAl, derived from measurements (three are those of functionals that match molecular beams, one of them RPBE), the mean absolute error was 0.41 eV (46% of the mean size) in rev-vdW-DF2, 0.50 (55%) in r²SCAN+rVV10, 0.35 (39%) in optB88-vdW and 0.16 (18%) in RPBE. On average rev-vdW-DF2 put the 7 from the gas 0.56 eV (77%) too low, the 5 splittings on the surface 0.29 eV (31%) too low and the 3 recombinations 0.28 eV (22%) too high. In rev-vdW-DF2, 29 differences between them of over 0.2 eV (0.87 on average) were 58% off, and 86% had the right sign. So rev-vdW-DF2 missed our pass mark (0.2 eV and 25%, with differences under 50% off and 85% right in sign). RPBE met it. Trends between faces are barely tested. No measured case had a halogen, a precursor or a large ligand, or was on Mo or a silicide.", "A random 162 steps were searched again on PET-MAD alone, about three times as hard and from another seed. In rev-vdW-DF2 its top was over 0.1 eV lower (about 14% of a typical barrier) in 24, and that much higher in 11. Only 10 of the lower ones were converged saddles that lead to the products, and those were at most 0.5 eV lower.", "As a test of the program alone, VASP made r²SCAN+rVV10 single points on the same structures for 1099 steps of smaller fragments without spin. Its barriers differed from our DFT code's by a mean 0.004 eV (0.6% of their mean size), and by at most 0.03."], "outcome": "The top is a saddle that was converged on DFT's forces, with a negative curvature along its mode. DFT relaxations from its two sides gave the structures before and after it. Those could stop at 0.05 eV/Å, so either may be a shelf and no true minimum.", "top_above_the_reactants_eV": {"rev-vdW-DF2": 0.97, "r²SCAN+rVV10": 1.11, "optB88-vdW": 0.98, "RPBE": 0.71, "range": "0.40 eV, 42% of their mean size (0.14 eV without RPBE)"}, "reaction_energy_eV": {"rev-vdW-DF2": 0.11, "r²SCAN+rVV10": 0.14, "optB88-vdW": 0.1, "RPBE": -0.15, "range": "0.29 eV, 232% of their mean size (0.04 eV without RPBE)", "signs": "differ, but only by RPBE's"}, "rates": {"about": "By transition-state theory, at kT/h over the highest in free energy of the top and the two sides, with no tunnelling, diffusion or count of equivalent paths. Where two fragments meet, a constant is per site, and is to be multiplied by both coverages. The adsorbate's atoms vibrate harmonically on a rigid slab, with imaginary modes and those under 50 cm⁻¹ raised to that, which understates the entropy of what is loosely bound.", "°C": [200, 300, 400], "forward": {"rev-vdW-DF2_zero_point_change_to_the_top_eV": -0.19, "rev-vdW-DF2_prefactor_over_the_top_at_300_°C_per_s": "8.9e+13", "log10_rate_constant_per_s": {"rev-vdW-DF2": [5.5, 7.1, 8.2], "r²SCAN+rVV10": [4.1, 5.9, 7.2], "optB88-vdW": [5.4, 7.0, 8.1], "RPBE": [8.3, 9.4, 10.2], "range": [4.2, 3.5, 3.0], "range_without_RPBE": [1.4, 1.2, 1.0]}}, "backward": {"rev-vdW-DF2_zero_point_change_to_the_top_eV": -0.05, "rev-vdW-DF2_prefactor_over_the_top_at_300_°C_per_s": "1.0e+13", "log10_rate_constant_per_s": {"rev-vdW-DF2": [4.3, 5.8, 6.9], "r²SCAN+rVV10": [3.2, 4.9, 6.2], "optB88-vdW": [4.1, 5.7, 6.8], "RPBE": [4.3, 5.9, 7.0], "range": [1.1, 1.0, 0.8], "range_without_RPBE": [1.1, 0.9, 0.7]}}}, "in_rev-vdW-DF2": {"apart": {"CCCHO*": "C to 4 Rh; C to 2 Rh; C to 1 Rh; O to 2 Rh", "CCCO*": "C to 4 Rh; C to 2 Rh; C to 1 Rh", "H*": "H to 2 Rh"}, "along_the_path": {"before": {"eV_against_the_top_on_the_structures_mesh": -0.46, "parting_C3–H4_Å": 1.12, "bonded": "C to 4 Rh; C to 2 Rh"}, "top": {"eV_against_the_top_on_the_structures_mesh": 0.0, "parting_C3–H4_Å": 1.41, "bonded": "C to 4 Rh; C to 2 Rh; C to 1 Rh; H to 1 Rh"}, "after": {"eV_against_the_top_on_the_structures_mesh": -0.74, "parting_C3–H4_Å": 2.73, "bonded": "C to 4 Rh; C to 2 Rh; C to 1 Rh; H to 3 Rh"}}, "at_the_top": {"bonds_to_the_slab_Å": {"C1–Rh(s)": [1.98, 2.0, 2.37, 2.42], "C2–Rh(s)": [2.02, 2.15], "C3–Rh(s)": [2.24], "H4–Rh(s)": [1.79]}, "own_bonds_Å": {"C1–C2": 1.39, "C2–C3": 1.44, "C3–O5": 1.2}, "bader_charge_e": -0.6, "bader_charges_e": {"C1": -0.28, "C2": -0.21, "C3": 0.94, "H4": -0.04, "O5": -1.01}, "work_function_eV": {"clean": 5.37, "with_it": 5.71}, "d_band_centre_of_the_bonded_atoms_when_clean_eV": -1.69, "largest_move_of_a_slab_atom_Å": 0.15, "wavenumbers_cm-1": "462i 67 82 198 277 369 394 453 469 552 793 863 1108 1336 1753", "structure_Å": "C1 0.00 0.00 1.06; C2 -0.04 -1.29 1.57; C3 0.94 -2.13 2.21; H4 1.00 -3.33 1.48; O5 1.51 -2.18 3.27; Rh(s) 1.49 -1.65 0.09; Rh(s) 1.38 1.08 0.10; Rh(s) -1.37 -1.67 0.10; Rh(s) -1.34 1.09 0.10; Rh(s) 1.37 -4.33 0.04"}}, "run_times": ["a search for a fragment's poses with the learned potential PET-MAD (85 atoms): 719 s on 16 vCPUs (Intel Xeon).", "a search for a step's saddles with the learned potential PET-MAD (85 atoms): 1,762 s on 16 vCPUs (Intel Xeon).", "rev-vdW-DF2 search for a saddle and its ends in our DFT code, with the learned potential PET-MAD choosing the steps, 2 runs (85 atoms): 531 to 1,694 s each on 16 vCPUs (AMD EPYC, Intel Xeon).", "rev-vdW-DF2 relaxation of a slab in our DFT code (80 atoms): 67 s on 16 vCPUs (Intel Xeon).", "rev-vdW-DF2 single point on a slab in our DFT code, with a search for lower electronic states, 3 runs (80 to 85 atoms): 36 to 1,359 s each on 16 vCPUs (AMD EPYC, Intel Xeon).", "r²SCAN+rVV10 single point on a slab in our DFT code, with a search for lower electronic states, 2 runs (80 to 85 atoms): 157 to 435 s each on 16 vCPUs (AMD EPYC, Intel Xeon).", "optB88-vdW single point on a slab in our DFT code, with a search for lower electronic states, 2 runs (80 to 85 atoms): 129 to 194 s each on 16 vCPUs (Intel Xeon).", "RPBE single point on a slab in our DFT code, with a search for lower electronic states, 2 runs (80 to 85 atoms): 93 to 153 s each on 16 vCPUs (Intel Xeon).", "searches for saddles and their ends with a learned potential, and not DFT (85 atoms): 18 s on one shared H100.", "rev-vdW-DF2 force constants of an adsorbate by finite differences in our DFT code (85 atoms): 803 s on 16 vCPUs (AMD EPYC)."]}